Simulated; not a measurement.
{"material": "Pt(001) on KCl(001) (rock salt structure)", "family": "metal films on oxides and halides", "design": {"metal": "Pt(001)", "substrate": "KCl(001)"}, "interface": "Pt(001) on KCl(001) (rock salt structure)", "metal_structure": "fcc", "model": "A clean film on a clean face, at 0 K. It is strained to a common cell with at least six of its atoms to a layer, and never to a smaller one or a multiple of that, even where the two lattices match, so it usually meets the face at many different sites. The work of adhesion is the work to part them, or twice the metal's surface energy if that is less. The contact angle follows from it by the Young–Dupré equation.", "method": "r²SCAN+rVV10 with PAW at 450 eV, in the DFT code. The learned potential PET-MAD searched for the face's reconstruction and the film's placing, and DFT relaxed the lowest that it found, with the ceramic's lower half held and the film's outer layers rigid. There is no dipole correction. Each material's crystal and surface energy, and an insulator's band edges, were calculated once beforehand, and aren't among this design's timed runs.", "check_against_measurements": {"summary": "The work of adhesion was compared with published wetting, mostly read at second hand (Harding 1970, Ogino 1973, Li 1992, Gladkikh 2015, and others). Nearly all is of liquid drops, whose works were divided by 0.78, the median ratio of the liquids' measured tensions to the calculated surface energies. On 46 pairs, changes were 0.73 J/m² off, against 0.84 for predicting none, but changes of substrate alone were no better than predicting none, and Fe, Co and Ni on silica came out about 1 J/m² too low. So the least change is supported only for a change of metal. A single contact angle, fitted to all pairs, does better, at 0.60. Pairs that reacted in the laboratory were left out, though some are allowed here, such as Ti on MgO. The angle was not scored, and the height and the barrier are unchecked. Three pairs that were found later, on Y₂O₃ and BaTiO₃, were missed by 0.4 to 0.6 J/m², and leave those figures nearly as they are. Only 16 of the listed crystals were compared, so the rest are unchecked, as are films of Sb, Bi and compounds.", "properties": {"work of adhesion": {"bar": "missed, with an error in a change of 0.73 J/m² where at most 0.45 was allowed, and 73% of signs right where 80% were needed", "least_change_taken_as_resolved": "0.8 J/m²"}}, "failed": {"a work of adhesion's change between two substrates": "an error in a change of 0.68 J/m², against a bar of 0.45 and 0.60 for predicting no change"}}, "work_of_adhesion_J_per_m2": 0.57, "work_to_part_J_per_m2": 0.57, "work_to_part_before_sides_relax_J_per_m2": 0.69, "work_to_part_by_PET_MAD_J_per_m2": 0.2, "given_back_as_sides_relax_J_per_m2": {"film": 0.06, "ceramic": 0.06}, "contact_angle_degrees": 141, "metal_surface_energy_J_per_m2": 2.5, "ceramic_surface_energy_mean_of_both_faces_J_per_m2": 0.21, "first_layer_above_highest_ceramic_atom_angstrom": 2.62, "first_layer_to_nearest_ceramic_atom": {"Pt–K": {"least_angstrom": 3.22, "mean_angstrom": 3.54, "film_atoms": 13, "film_atoms_near_the_least": 7, "near_means_within_angstrom": 0.35}, "Pt–Cl": {"least_angstrom": 2.44, "mean_angstrom": 3.44, "film_atoms": 13, "film_atoms_near_the_least": 2, "near_means_within_angstrom": 0.35}}, "in_the_top_angstrom_of_a_cell_of_the_bare_face": "1 Cl and 1 K", "area_angstrom2": 97.2, "film_principal_strains": [-0.015, -0.015], "angle_as_laid_between_film_shortest_in_plane_bond_and_face_shortest_repeat_degrees": 29.7, "k_mesh": [3, 3, 1], "electron_barrier_with_HSE06_edges_eV": 3.53, "ceramic_HSE06_gap_on_its_mesh_eV": 6.6, "barrier_range_over_the_middle_atoms_eV": 0.5, "barrier_definition": "The bulk's HSE06 conduction edge, lined up on the electrostatic potential at the slab's middle atoms, less the slab's r²SCAN+rVV10 Fermi level. The range is the span of those atoms' line-ups. That span is between single sites of a thin, relaxed slab, and isn't the mean's error. In 173 test designs the innermost atoms alone moved the mean by at most about 0.25 eV.", "bulk_HSE06_and_r2SCAN_edges_seconds_on_16_CPUs": 6, "structure_relaxed_by_PET_MAD": {"cell_angstrom": [[4.409, 8.818, 0.0], [-8.818, 4.409, 0.0], [0.0, 0.0, 26.415]], "elements": ["K", "K", "K", "K", "K", "Cl", "Cl", "Cl", "Cl", "Cl", "K", "K", "K", "K", "K", "Cl", "Cl", "Cl", "Cl", "Cl", "K", "K", "K", "K", "K", "Cl", "Cl", "Cl", "Cl", "Cl", "Pt", "Pt", "Pt", "Pt", "Pt", "Pt", "Pt", "Pt", "Pt", "Pt", "Pt", "Pt", "Pt", "Pt", "Pt", "Pt", "Pt", "Pt", "Pt", "Pt", "Pt", "Pt", "Pt", "Pt", "Pt", "Pt", "Pt", "Pt", "Pt", "Pt", "Pt", "Pt", "Pt", "Pt", "Pt", "Pt", "Pt", "Pt", "Pt", "Pt", "Pt", "Pt", "Pt", "Pt", "Pt", "Pt", "Pt", "Pt", "Pt", "Pt", "Pt", "Pt"], "positions_angstrom": [[-2.203, 6.613, 5.518], [-2.203, 11.022, 5.518], [-6.612, 6.613, 5.518], [2.206, 6.613, 5.518], [-2.203, 2.204, 5.518], [-4.409, 4.409, 5.5], [-4.409, 8.818, 5.5], [-8.818, 4.409, 5.5], [0.0, 4.409, 5.5], [0.0, 8.818, 5.5], [-4.409, 4.409, 8.635], [-4.409, 8.818, 8.635], [0.0, 0.0, 8.635], [0.0, 4.409, 8.635], [0.0, 8.818, 8.635], [-2.204, 6.613, 8.635], [-2.204, 11.022, 8.635], [-6.613, 6.613, 8.635], [2.204, 6.613, 8.635], [-2.204, 2.204, 8.635], [-2.029, 6.635, 11.874], [-2.208, 11.007, 11.894], [-6.787, 6.599, 11.849], [2.118, 6.688, 11.906], [-2.117, 2.135, 11.916], [-4.501, 4.512, 12.387], [-4.368, 8.678, 12.359], [0.008, -0.069, 11.664], [0.008, 4.421, 11.665], [-0.004, 8.901, 11.653], [-3.333, 18.216, 14.955], [-6.721, 13.12, 14.995], [-9.098, 11.759, 14.976], [-5.703, 16.839, 14.98], [-8.064, 15.476, 14.99], [-10.425, 14.152, 14.97], [-12.775, 12.765, 14.725], [-7.041, 19.186, 14.982], [-9.511, 17.876, 14.733], [-11.84, 16.482, 14.964], [-5.379, 10.765, 14.995], [-10.801, 20.282, 14.982], [-4.339, 14.483, 14.963], [-5.852, 8.876, 16.923], [-4.833, 12.618, 16.948], [-7.23, 11.242, 16.944], [-3.821, 16.329, 16.942], [-6.203, 14.994, 16.944], [-8.598, 13.625, 16.949], [-11.013, 12.281, 16.89], [-5.201, 18.724, 16.943], [-7.59, 17.368, 16.926], [-9.94, 16.015, 16.919], [-12.314, 14.632, 16.922], [-8.917, 19.745, 16.892], [-11.224, 18.366, 16.88], [-3.32, 18.21, 18.952], [-6.712, 13.123, 18.952], [-9.086, 11.766, 18.952], [-5.694, 16.853, 18.952], [-8.068, 15.497, 18.952], [-10.442, 14.14, 18.952], [-12.816, 12.784, 18.952], [-7.051, 19.227, 18.952], [-9.425, 17.871, 18.952], [-11.799, 16.514, 18.952], [-5.355, 10.749, 18.952], [-10.782, 20.245, 18.952], [-4.338, 14.479, 18.952], [-5.864, 8.883, 20.914], [-4.846, 12.614, 20.914], [-7.22, 11.257, 20.914], [-3.829, 16.344, 20.914], [-6.203, 14.988, 20.914], [-8.577, 13.631, 20.914], [-10.951, 12.275, 20.914], [-5.186, 18.718, 20.914], [-7.56, 17.362, 20.914], [-9.934, 16.005, 20.914], [-12.308, 14.649, 20.914], [-8.916, 19.736, 20.914], [-11.29, 18.379, 20.914]]}, "structure_relaxed_by_DFT": {"cell_angstrom": [[4.409, 8.818, 0.0], [-8.818, 4.409, 0.0], [0.0, 0.0, 26.415]], "elements": ["K", "K", "K", "K", "K", "Cl", "Cl", "Cl", "Cl", "Cl", "K", "K", "K", "K", "K", "Cl", "Cl", "Cl", "Cl", "Cl", "K", "K", "K", "K", "K", "Cl", "Cl", "Cl", "Cl", "Cl", "Pt", "Pt", "Pt", "Pt", "Pt", "Pt", "Pt", "Pt", "Pt", "Pt", "Pt", "Pt", "Pt", "Pt", "Pt", "Pt", "Pt", "Pt", "Pt", "Pt", "Pt", "Pt", "Pt", "Pt", "Pt", "Pt", "Pt", "Pt", "Pt", "Pt", "Pt", "Pt", "Pt", "Pt", "Pt", "Pt", "Pt", "Pt", "Pt", "Pt", "Pt", "Pt", "Pt", "Pt", "Pt", "Pt", "Pt", "Pt", "Pt", "Pt", "Pt", "Pt"], "positions_angstrom": [[-2.203, 6.613, 5.518], [-2.203, 11.022, 5.518], [-6.612, 6.613, 5.518], [2.206, 6.613, 5.518], [-2.203, 2.204, 5.518], [-4.409, 4.409, 5.5], [-4.409, 8.818, 5.5], [-8.818, 4.409, 5.5], [0.0, 4.409, 5.5], [0.0, 8.818, 5.5], [-4.409, 4.409, 8.635], [-4.409, 8.818, 8.635], [0.0, 0.0, 8.635], [0.0, 4.409, 8.635], [0.0, 8.818, 8.635], [-2.204, 6.613, 8.635], [-2.204, 11.022, 8.635], [-6.613, 6.613, 8.635], [2.204, 6.613, 8.635], [-2.204, 2.204, 8.635], [-2.082, 6.59, 11.813], [-2.238, 10.989, 11.821], [-6.787, 6.59, 11.795], [2.119, 6.66, 11.867], [-2.175, 2.127, 11.868], [-4.552, 4.484, 12.264], [-4.361, 8.653, 12.268], [-0.01, -0.072, 11.692], [-0.015, 4.394, 11.707], [-0.042, 8.856, 11.674], [-3.318, 18.216, 14.904], [-6.711, 13.124, 14.936], [-9.081, 11.766, 14.909], [-5.694, 16.85, 14.92], [-8.055, 15.484, 14.952], [-10.424, 14.155, 14.926], [-12.791, 12.782, 14.657], [-7.031, 19.214, 14.96], [-9.436, 17.872, 14.652], [-11.812, 16.504, 14.925], [-5.364, 10.766, 14.957], [-10.792, 20.26, 14.96], [-4.34, 14.485, 14.896], [-5.834, 8.876, 16.862], [-4.832, 12.625, 16.889], [-7.224, 11.25, 16.884], [-3.824, 16.342, 16.884], [-6.197, 14.996, 16.884], [-8.591, 13.626, 16.891], [-11.0, 12.289, 16.837], [-5.188, 18.725, 16.887], [-7.588, 17.372, 16.864], [-9.932, 16.031, 16.856], [-12.307, 14.631, 16.86], [-8.916, 19.736, 16.825], [-11.245, 18.37, 16.836], [-3.321, 18.212, 18.856], [-6.713, 13.124, 18.856], [-9.087, 11.768, 18.856], [-5.695, 16.855, 18.856], [-8.069, 15.499, 18.856], [-10.443, 14.142, 18.856], [-12.817, 12.785, 18.856], [-7.052, 19.229, 18.856], [-9.426, 17.873, 18.856], [-11.8, 16.516, 18.856], [-5.356, 10.75, 18.856], [-10.782, 20.247, 18.856], [-4.339, 14.481, 18.856], [-5.865, 8.885, 20.819], [-4.847, 12.616, 20.819], [-7.221, 11.259, 20.819], [-3.83, 16.346, 20.819], [-6.204, 14.99, 20.819], [-8.578, 13.633, 20.819], [-10.952, 12.277, 20.819], [-5.186, 18.72, 20.819], [-7.56, 17.364, 20.819], [-9.935, 16.007, 20.819], [-12.309, 14.651, 20.819], [-8.917, 19.738, 20.819], [-11.291, 18.381, 20.819]]}, "notes_on_the_results": {"warnings": ["The ceramic's top, from which the height is taken, is at its highest Cl, and 0.51 Å above the bare face's. Of the atoms in its outer 1 Å, 2 of 5 Cl have risen by 0.52 to 0.53 Å and 2 of 5 K have risen by 0.14 to 0.15 Å. The rest have kept their heights within 0.1 Å.", "The ceramic itself would cleave for less than the work of adhesion, at 0.41 J/m²."]}, "run_times": ["search of a film's placings with PET-MAD (82 atoms): 40 s on 16 vCPUs (AMD EPYC).", "r²SCAN+rVV10 relaxation of a slab, 5 runs (30 to 82 atoms): 18 to 243 s each on 16 vCPUs (AMD EPYC, Intel Xeon).", "r²SCAN+rVV10 levels of a slab (82 atoms): 52 s on 16 vCPUs (AMD EPYC)."]}